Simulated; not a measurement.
{"formula": "Na2Cu2TiTe4", "space_group": "C2/m", "property": "relaxed structure and formation energy", "method": {"name": "r²SCAN+rVV10", "program": "dft", "known_error": "On compounds with a large volume per atom in our tests, it missed measured formation enthalpies by 0.06 eV per atom and volumes by 1.7% on average. Its competing phases and elements may have used any of our builds. Put on one zero, their energies agreed within 0.13 meV per atom in nine of ten, but about one magnetic run in fifty ended in another state."}, "notes": ["A learned potential took the relaxation's first steps, and DFT finished it. No distortion of lower symmetry was looked for, except any that an order of spins or orbitals brings, so the crystal may be unstable against one.", "The values with spin–orbit coupling rest on a further run, with no atom moved and the spins started along c. All the others leave it out.", "The hull is built from a list of measured and predicted phases of these elements, in the same method. Most of those were relaxed by a learned potential and then loosely by DFT, which in a few left the potential's cell as it was.", "In our tests the cohesive energies of 22 transition metals missed by 0.4 eV per atom on average, and a compound carries its elements' errors in proportion.", "A label such as Te1 counts that element's sites, in the structure's order.", "The formation energy is relative to bcc Na, fcc Cu, ω-Ti (lower in r²SCAN+rVV10 than its usual form) and trigonal Te.", "Our list of phases has no other structure of this formula, so none was compared."], "caution": "Some of these results are doubtful; see the notes after them.", "structure": {"cell": {"a": 15.122, "b": 4.008, "c": 7.825, "beta": 113.08}, "sites": [["Na", "4i", 0.1324, 0, 0.5718], ["Cu", "4i", 0.3087, 0, 0.0114], ["Ti", "2a", 0, 0, 0], ["Te", "4i", 0.2009, 0, 0.2072], ["Te", "4i", 0.488, 0, 0.2421]], "relaxed_in": "r²SCAN+rVV10", "before_relaxation": {"source": "a calculated one from the Alexandria database", "space_group": "C2/m", "cell": {"a": 15.238, "b": 4.029, "c": 7.941, "beta": 112.45}, "sites": [["Na", "4i", 0.1329, 0, 0.5776], ["Cu", "4i", 0.3114, 0, 0.0154], ["Ti", "2a", 0, 0, 0], ["Te", "4i", 0.199, 0, 0.2044], ["Te", "4i", 0.4893, 0, 0.2421]]}}, "values": {"formation_energy_eV_per_atom": -0.669, "energy_above_hull_meV_per_atom": 23, "cohesive_energy_eV_per_atom": 3.5, "band_gap_eV": 0.0, "states_at_fermi_level_per_eV_per_atom": 0.14, "unenhanced_sommerfeld_coefficient_mJ_per_K2_per_mol_of_atoms": 0.32, "density_g_per_cm3": 5.57, "volume_Å3_per_atom": 24.24, "magnetic_order": "antiferromagnetic", "kind_of_order_is_decided_in_this_method": false, "net_moment_μB_per_formula_unit": 0.0, "formation_energy_with_spin_orbit_eV_per_atom": -0.663, "band_gap_with_spin_orbit_eV": 0.0, "states_at_fermi_level_with_spin_orbit_per_eV_per_atom": 0.14, "dimensions_of_bonding": 3, "is_polar": false, "nearest_neighbours_Å": {"Cu–Te": 2.6, "Ti–Te": 2.81, "Na–Te": 3.15}, "neighbours": {"Na": "7 Te (2 at 3.15, 2 at 3.32 and 3 at 3.40 Å)", "Cu": "4 Te (3 at 2.60 and 1 at 2.64 Å) and 2 Cu at 2.64 Å [CuTe₄ tetrahedron, angles 101 to 120°]", "Ti": "6 Te (4 at 2.81 and 2 at 2.83 Å) [TiTe₆ octahedron]", "Te1": "3 Cu (2 at 2.60 and 1 at 2.64 Å), 1 Ti at 2.83 Å and 3 Na (2 at 3.15 and 1 at 3.40 Å)", "Te2": "1 Cu at 2.60 Å, 2 Ti at 2.81 Å and 4 Na (2 at 3.32 and 2 at 3.40 Å)"}, "shortest_distances_of_other_pairs_Å": {"Na–Cu": 3.43, "Cu–Ti": 3.55, "Na–Na": 3.71}, "lowest_mixture_of_other_formulas": [{"formula": "Cu2TiTe3", "space_group": "C2/m", "share_of_atoms": 0.667, "formation_energy_eV_per_atom": -0.485, "structure_is_from": "the Materials Project"}, {"formula": "Na2Te", "space_group": "Fm-3m", "share_of_atoms": 0.333, "formation_energy_eV_per_atom": -1.104, "structure_is_from": "the Materials Project"}], "energy_above_that_mixture_meV_per_atom": 23}, "notes_on_the_results": {"notes": ["The states at the Fermi level are averaged over about 0.1 eV. Its bands overlap so little that this average may be what gives it most of them, so they and the Sommerfeld coefficient are only rough.", "Through its 7 Te, Na shares faces with 3 Na and 1 Ti, edges with 4 Na, 3 Cu and 1 Ti, and corners with 7 Cu and 6 Ti. Through its 4 Te, Cu shares edges with 3 Na, 2 Cu and 2 Ti, and corners with 7 Na, 2 Cu (Cu–Te–Cu 101°) and 1 Ti. Through its 6 Te, Ti shares faces with 2 Na, edges with 2 Na, 4 Cu and 2 Ti, and corners with 12 Na and 2 Cu.", "The magnetic order is undecided, since the lowest states are too close to rank with confidence. DFT often gives a metal weak moments that the real one lacks, so this one's may not be real.", "It has no gap, as the valence and conduction bands overlap, by at least 0.19 eV.", "With spin–orbit coupling it has no gap, as the valence and conduction bands overlap by at least 0.18 eV. Without it there is none, as they overlap by at least 0.19 eV. The two overlaps come from different k-points, so a change in them needn't all be the coupling's.", "Its bands, in r²SCAN+rVV10, touch or overlap only slightly, and that functional can close a real gap."]}, "run_times": {"relaxation_and_ground_state": ["The learned potential PET-MAD, first guess at the structure, which DFT may not use (9 atoms): 11 s on 4 vCPUs (AMD EPYC).", "r²SCAN+rVV10 single point, 2 runs (9 atoms): 12 s (48 k-points, spin-polarised) and 21 s (160 k-points, light settings) on 4 vCPUs.", "r²SCAN+rVV10 single point, 11 runs (spin-polarised): from 9 s (9 atoms, 200 k-points, light settings) to 55 s (18 atoms, 96 k-points, light settings) on 16 vCPUs, summing to 5.1 min.", "r²SCAN+rVV10 relaxation (9 atoms, 200 k-points, spin-polarised, 6 steps): 18 s on 16 vCPUs (AMD EPYC).", "r²SCAN+rVV10 single point with band energies, 3 runs (18 atoms, 216 k-points, spin-polarised): from 46 s (bands at 14 k-points) to 2.4 min (bands at 167 k-points) on 16 vCPUs (Intel Xeon), summing to 4.0 min.", "r²SCAN+rVV10 single point with density of states (18 atoms, 40 k-points, 320-point k-mesh for the density of states, spin-polarised): 56 s on 16 vCPUs (Intel Xeon).", "r²SCAN+rVV10+SOC single point with density of states (18 atoms, 40 k-points, 320-point k-mesh for the density of states): 2.8 min on 16 vCPUs (Intel Xeon).", "r²SCAN+rVV10+SOC single point with band energies (18 atoms, 40 k-points, bands at 14 k-points): 82 s on 16 vCPUs (Intel Xeon).", "Together these used 3.9 vCPU-hours."]}}